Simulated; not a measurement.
{"formula": "SrGeMoO5", "space_group": "C2/c", "property": "Bader charges", "method": {"name": "r²SCAN+U (U = 2.7 eV on Mo), with Bader's analysis of the density", "program": "our DFT code", "known_error": "In our tests on over 100 crystals, our DFT code's and VASP's mean charges of an element differed by 0.01 e in the median, and by about 0.3 e at most, in perchlorates, where our DFT code's match a calculation with all the electrons."}, "notes": ["Sites are numbered by element in the order of the structure's list, and are given only where an element's atoms differ by 0.05 e or more.", "A Bader charge is not an oxidation state: in a salt it's usually smaller, and in an alloy it also counts how the atoms share the space.", "Our own script averages the atoms' charges, and gives any maximum of the density on a bond between two like atoms of a non-metal or metalloid to those atoms.", "The remaining notes are on the crystal's structure and ground state.", "The gap in r²SCAN+U may be too narrow, but a U on Mo or W can also open a gap in a crystal that is really a metal.", "r²SCAN+U can choose the wrong magnetic order, or give one to a crystal that really has none."], "values": {"mean_charges_e": {"Sr": 1.67, "Ge": 2.45, "Mo": 2.39, "O": -1.3}, "charges_of_unlike_sites_e": {"O1": -1.18, "O2": -1.33, "O3": -1.33}, "mean_basin_volumes_Å3": {"Sr": 16.6, "Ge": 7.9, "Mo": 10.7, "O": 14.5}}, "structure": {"cell": {"a": 6.908, "b": 9.26, "c": 7.365, "beta": 114.06}, "sites": [["Sr", "4e", 0, 0.3316, 0.25], ["Ge", "4e", 0, 0.6861, 0.25], ["Mo", "4a", 0, 0, 0], ["O", "4e", 0, 0.0599, 0.25], ["O", "8f", 0.1027, 0.2111, 0.609], ["O", "8f", 0.188, 0.4335, 0.9153]], "relaxed_in": "r²SCAN+U (U = 2.7 eV on Mo)", "starting_structure": "a calculated one from the Alexandria database"}, "ground_state": {"method": "r²SCAN+U", "program": "our DFT code", "energy_above_hull_meV_per_atom": 0, "magnetic_order": "antiferromagnetic"}, "run_times": {"this_property": ["Our DFT code, r²SCAN+U single point with Bader charges (32 atoms, 96 k-points, spin-polarised): 77 s on 16 vCPUs (Intel Xeon)."]}}